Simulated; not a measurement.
{"material": "amorphous Hf₆₈Zr₁₉Ti₇Sr₆ oxide", "family": "amorphous high-κ oxides", "design": {"base": "Hf", "second": "Zr", "second_percent": 19, "third": "Sr", "third_percent": 6, "fourth": "Ti", "fourth_percent": 7, "nitrogen": 0}, "nominal_atomic_percent": {"Hf": 23.13, "O": 65.99, "Sr": 2.04, "Ti": 2.38, "Zr": 6.46}, "method": "One cell of this glass, which learned potentials quenched from the melt and DFT then relaxed. One cell's values scatter about the glass's. Springs kept the hot anions from pairing. So fast a quench leaves more disorder than a real glass has, and the composition may really crystallise or unmix. VASP then calculated the cells in r²SCAN+rVV10 at one k-point, without spin. A cell counts as relaxed if no force is over 0.15 eV/Å. A learned potential proposes how the ions follow a strain or a field, and directions in which it slides are pinned. That can leave one cell's modulus a fifth too high. The moduli are Voigt's averages, an upper bound. Neighbours are counted within 1.32 times the cation's usual distance to its three nearest anions, and their means are over the cations. The mean bond length averages each kind of bond's median. The formation energy is from the elements' crystals and molecules, whose runs had their own cutoff and k-meshes, with no correction. The electrons' responses are plain r²SCAN's. The spectrum is of independent electrons on a finer mesh, with the empty bands raised by HSE06's shift. Tauc's line is fitted where α is 30,000 to 200,000 per cm, and no gap is given where it ends well below the cells' lowest transitions. The index is at 633 nm, from ε∞ in a finite field, with that spectrum's dispersion.", "check_against_measurements": {"summary": "Against measurements on dense films and bulk glasses of oxides and oxynitrides, this method's mean error, and its root-mean-square error in a change, were: density 1% low and 5% (45 cases); Young's modulus 18% low and 21% (29 cases); index 1% high and 3% (34 cases); dielectric constant κ 3% low and 37% (76 cases); Tauc gap 13% low and 23% (31 cases, and 1 with no value). Over amorphous materials of all sorts, they were 1% high and 2% for 50 bond lengths, and 1% high and 13% for 53 coordination numbers. No formation energy or thermal conductivity was compared.", "properties": {"density": {"bar": "met", "least_change_taken_as_resolved": "12%"}, "Young's modulus": {"bar": "missed, with an error in a change of 21% (23% among films), against a bar of 11% and 64% for predicting no change", "least_change_taken_as_resolved": "26%"}, "refractive index": {"bar": "missed, with an error in a change of 4.1% among films, against a bar of 3.5% and 19% for predicting no change", "least_change_taken_as_resolved": "7%"}, "dielectric constant κ": {"bar": "missed, with an error in a change of 37% (45% among films), against a bar of 15% and 90% for predicting no change", "least_change_taken_as_resolved": "57%"}, "Tauc gap": {"bar": "missed, with an error in a change of 23%, against a bar of 9% and 39% for predicting no change", "least_change_taken_as_resolved": "26%"}, "mean bond length": {"bar": "missed, with an error in a change of 2.7% among films, against a bar of 2% and 22% for predicting no change", "least_change_taken_as_resolved": "4%"}, "mean coordination number": {"bar": "missed, with an error in a change of 13% (15% among films), against a bar of 10% and 69% for predicting no change", "least_change_taken_as_resolved": "17%"}}}, "atoms_in_the_cell": {"Hf": 23, "O": 66, "Sr": 2, "Ti": 2, "Zr": 7}, "density_g_per_cm3": 8.106, "youngs_modulus_gpa": 150.143, "mean_coordination": 6.471, "mean_bond_length_angstrom": 2.145, "formation_energy_ev_per_atom": -3.673, "static_dielectric_constant": 20.942, "refractive_index": 2.115, "tauc_gap_ev": 4.875, "bulk_modulus_gpa": 128.733, "shear_modulus_gpa": 57.499, "electronic_dielectric_constant": 4.336, "hse06_gap_between_levels_at_gamma_ev": 4.707, "failures": [], "structure_from_the_learned_potential": {"cubic_cell_side_angstrom": 10.8, "positions_angstrom": {"Hf": [[5.445, 10.59, 10.524], [6.272, 6.021, 2.779], [2.972, 5.215, 7.17], [10.508, 3.57, 7.872], [8.755, 1.464, 5.113], [4.892, 10.027, 5.807], [0.398, 0.725, 9.006], [0.334, 6.624, 5.548], [2.839, 8.747, 7.838], [6.896, 2.775, 2.59], [2.518, 2.259, 10.755], [7.965, 5.785, 9.205], [8.831, 8.602, 10.697], [5.873, 6.565, 6.689], [7.321, 2.625, 8.592], [9.883, 8.337, 3.001], [3.919, 0.652, 2.603], [10.081, 4.539, 2.683], [8.194, 9.2, 6.334], [10.545, 8.332, 8.228], [7.001, 9.968, 3.165], [4.189, 1.614, 8.023], [0.95, 10.339, 5.429]], "O": [[6.994, 10.782, 5.408], [3.474, 3.571, 4.171], [3.95, 0.909, 0.499], [2.225, 0.531, 4.042], [1.738, 8.317, 9.535], [10.141, 4.95, 6.319], [9.738, 6.883, 9.37], [3.72, 5.569, 9.13], [0.451, 1.885, 7.199], [3.948, 7.219, 7.183], [4.116, 2.948, 9.614], [7.005, 3.134, 4.777], [8.962, 4.025, 9.162], [0.613, 2.808, 9.855], [2.872, 9.527, 5.921], [9.24, 1.514, 9.267], [6.078, 1.121, 9.178], [4.388, 1.12, 5.992], [2.447, 1.083, 8.968], [5.869, 2.769, 7.293], [4.873, 9.764, 3.781], [6.937, 9.238, 10.357], [6.478, 4.31, 9.603], [5.272, 1.835, 3.465], [2.345, 7.328, 1.309], [7.679, 6.843, 0.161], [5.907, 10.797, 1.64], [3.028, 4.26, 0.621], [7.591, 5.52, 7.19], [8.608, 9.102, 8.316], [5.111, 6.211, 0.678], [10.338, 2.492, 1.958], [4.366, 10.159, 8.027], [0.478, 8.584, 4.586], [9.584, 10.629, 6.078], [7.902, 4.682, 2.823], [9.945, 6.344, 3.782], [5.404, 4.205, 2.296], [2.458, 2.105, 2.059], [6.22, 8.507, 6.273], [4.483, 8.753, 10.789], [1.095, 0.576, 0.315], [10.67, 1.052, 4.352], [1.247, 4.765, 8.163], [0.919, 10.022, 7.567], [8.329, 8.774, 4.232], [7.969, 1.041, 3.256], [7.624, 2.541, 0.729], [6.172, 7.998, 2.26], [9.902, 4.736, 0.724], [8.562, 2.788, 6.825], [2.85, 9.772, 1.923], [1.283, 7.428, 7.166], [3.248, 3.17, 6.925], [0.233, 9.862, 2.331], [9.585, 3.371, 4.363], [10.444, 7.739, 1.079], [4.819, 4.994, 6.137], [6.219, 6.953, 8.794], [4.242, 6.428, 3.26], [9.59, 7.688, 6.487], [1.954, 5.497, 5.47], [6.81, 6.124, 4.763], [8.474, 9.324, 1.764], [10.448, 9.663, 9.974], [1.238, 4.674, 2.889]], "Sr": [[1.164, 5.799, 10.462], [1.382, 3.051, 5.089]], "Ti": [[4.624, 4.644, 10.262], [5.954, 7.575, 10.491]], "Zr": [[4.975, 3.006, 5.376], [1.287, 9.061, 0.648], [3.23, 4.731, 2.647], [0.778, 0.966, 2.482], [4.027, 8.133, 2.027], [8.255, 4.666, 5.362], [9.518, 2.823, 0.137]]}}, "structure_relaxed_by_dft": {"cubic_cell_side_angstrom": 10.754, "positions_angstrom": {"Hf": [[5.373, 10.528, 10.428], [6.256, 5.995, 2.752], [2.948, 5.24, 7.126], [10.473, 3.527, 7.828], [8.708, 1.467, 5.093], [4.881, 9.98, 5.793], [0.394, 0.687, 8.963], [0.344, 6.604, 5.507], [2.833, 8.712, 7.832], [6.865, 2.764, 2.565], [2.497, 2.261, 10.699], [7.934, 5.738, 9.198], [8.781, 8.567, 10.647], [5.866, 6.535, 6.656], [7.287, 2.611, 8.548], [9.827, 8.3, 3.0], [3.897, 0.668, 2.582], [10.021, 4.514, 2.651], [8.171, 9.174, 6.331], [10.517, 8.247, 8.207], [6.968, 9.94, 3.131], [4.161, 1.633, 7.973], [0.941, 10.322, 5.433]], "O": [[6.973, 0.007, 5.413], [3.454, 3.557, 4.126], [3.941, 0.942, 0.487], [2.216, 0.546, 4.032], [1.724, 8.23, 9.504], [10.127, 4.926, 6.292], [9.704, 6.816, 9.348], [3.692, 5.585, 9.096], [0.471, 1.839, 7.134], [3.95, 7.207, 7.135], [4.079, 2.961, 9.55], [6.993, 3.125, 4.744], [8.922, 3.983, 9.109], [0.605, 2.789, 9.789], [2.86, 9.508, 5.924], [9.207, 1.481, 9.197], [6.043, 1.125, 9.124], [4.382, 1.118, 5.965], [2.438, 1.063, 8.919], [5.846, 2.783, 7.252], [4.841, 9.709, 3.774], [6.881, 9.2, 10.321], [6.44, 4.286, 9.574], [5.267, 1.816, 3.452], [2.343, 7.288, 1.365], [7.637, 6.816, 0.184], [5.836, 10.717, 1.618], [3.01, 4.247, 0.615], [7.574, 5.488, 7.178], [8.573, 9.042, 8.323], [5.087, 6.175, 0.707], [10.281, 2.481, 1.951], [4.377, 10.108, 8.034], [0.476, 8.556, 4.576], [9.554, 10.6, 6.085], [7.869, 4.656, 2.766], [9.864, 6.308, 3.781], [5.371, 4.185, 2.296], [2.43, 2.104, 2.043], [6.212, 8.476, 6.258], [4.421, 8.695, 10.729], [1.075, 0.58, 0.301], [10.61, 1.037, 4.324], [1.253, 4.735, 8.124], [0.921, 9.936, 7.554], [8.285, 8.754, 4.23], [7.936, 1.044, 3.222], [7.573, 2.508, 0.694], [6.157, 7.976, 2.243], [9.827, 4.704, 0.686], [8.546, 2.779, 6.785], [2.83, 9.762, 1.905], [1.315, 7.347, 7.141], [3.224, 3.171, 6.87], [0.235, 9.802, 2.32], [9.554, 3.36, 4.333], [10.389, 7.685, 1.083], [4.795, 4.977, 6.116], [6.197, 6.916, 8.766], [4.249, 6.429, 3.283], [9.558, 7.652, 6.465], [1.963, 5.474, 5.393], [6.791, 6.102, 4.74], [8.438, 9.304, 1.756], [10.419, 9.601, 9.941], [1.217, 4.693, 2.825]], "Sr": [[1.155, 5.762, 10.437], [1.378, 3.031, 5.053]], "Ti": [[4.591, 4.64, 10.219], [5.907, 7.539, 10.456]], "Zr": [[4.957, 3.003, 5.339], [1.28, 8.997, 0.664], [3.212, 4.762, 2.642], [0.771, 0.954, 2.469], [4.027, 8.129, 2.07], [8.242, 4.662, 5.349], [9.471, 2.782, 0.124]]}}, "run_times": ["melt and quench on the learned potential PET-MAD-S 1.6 (with VASP's single points, to correct its pressure), 6 runs (97 to 100 atoms): 6,597 to 13,693 s each on 4 vCPUs (AMD EPYC).", "r²SCAN+rVV10 relaxation in VASP, 6 runs (97 to 100 atoms): 328 to 9,647 s each on 16 vCPUs (AMD EPYC, Intel Xeon).", "r²SCAN response to a field in VASP, 4 runs (97 to 100 atoms): 1,720 to 2,522 s each on 16 vCPUs (AMD EPYC).", "r²SCAN+rVV10 force constants in VASP, 4 runs (97 to 100 atoms): 909 to 2,985 s each on 16 vCPUs (AMD EPYC).", "r²SCAN+rVV10 elastic constants in VASP, 6 runs (97 to 100 atoms): 1,239 to 1,744 s each on 16 vCPUs (AMD EPYC, Intel Xeon).", "HSE06 levels in VASP, 4 runs (97 to 100 atoms): 258 to 349 s each on 16 vCPUs (AMD EPYC, Intel Xeon).", "r²SCAN optical spectrum in VASP, 4 runs (97 to 100 atoms): 726 to 1,296 s each on 16 vCPUs (AMD EPYC)."]}